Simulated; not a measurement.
{"material": "amorphous SiO₂/largely crystalline HfO₂ with an oxide layer of 75% Sc and 25% Mg", "family": "dipole layers between amorphous silica and largely crystalline hafnia", "design": {"dopant": "Mg", "codopant": "Sc", "share": 75}, "added_cations_1e14_per_cm2": {"Mg": 1.81, "Sc": 5.44}, "method": "Learned potentials made this structure. NEP89 quenched the two films, and PET-MAD relaxed them, and then, with every mass set to 25 u, melted the middle of the stack at 5000 K, held it at 3200 K for 4.5 ps, cooled it to 1400 K in 9 ps and then to 100 K, and relaxed it. r²SCAN at 500 eV (PAW, Γ point, dipole correction) then relaxed it for up to 12 steps, towards 0.12 eV/Å. Atoms tagged 0 stayed where the potentials put them, and those tagged 2 moved as one body. The undoped stacks' and crystalline oxides' values were calculated beforehand in the DFT code, with the same PAW files. A threshold shift is the vacuum step of a blank, which is the same stack with a layer of HfO₂, less this stack's.", "check_against_measurements": "This method missed its check: for six elements, differences between mean shifts were 0.32 V off, where 0.25 was allowed and predicting no change gives 0.44. That supports a large change's direction, and not its size. The other quantities are unchecked. Measured with Sc alone, in other stacks: −0.05 V for a whole film of its oxide, with fixed charge taken out (Adachi et al., ECS Transactions 11(4), 157, 2007).", "limits": "There is no silicon channel, gate metal or fixed charge, and the layer was put at the interface by hand. The potentials have no explicit long-range electrostatics. PET-MAD's energies favour large dipoles more than r²SCAN's do, so it probably exaggerates differences between layers. The slab's free faces can set its gap. The melt's height is fixed by an assumed volume for each oxide, which the added thickness mostly repeats.", "note": "This is one small glass. Its step scatters from glass to glass by 0.6 to 1.2 V, depending on the layer, so only the mean of many is a prediction. A state's shares are as the DFT code divides it among the atoms, and another division would give other shares.", "zero_of_the_shifts": "The blank only adds HfO₂ to HfO₂, which should shift nothing, yet its vacuum step lies 0.26 ± 0.05 V from that of the stack with no layer, for an unknown cause. So the zero of these shifts is unsure by about that much, and those from the blank were mostly more negative than the measured ones. This layer's mean shift is negative from the blank and positive from the stack with no layer, so the calculation doesn't show which way it moves a threshold.", "threshold_shift_of_all_cells_V": {"mean": -0.183, "standard_error": 0.07, "cells": 128, "mean_from_the_stack_with_no_layer": 0.082}, "r2SCAN": {"vacuum_step_hafnia_less_silica_eV": -2.007, "slab_gap_eV": 3.294, "highest_filled_state_shares": {"O": 0.94, "Si": 0.04, "Hf": 0.0, "Mg": 0.01, "Sc": 0.01}, "lowest_empty_state_shares": {"O": 0.39, "Si": 0.0, "Hf": 0.6, "Mg": 0.0, "Sc": 0.0}, "threshold_shift_V": 0.462, "largest_force_left_eV_per_angstrom": 0.097, "dopants": {"Mg": {"effective_coordination_number": 4.8, "oxygen_bond_angstrom": 2.125, "share_of_its_oxygens_on_Si": 1.0, "share_of_its_oxygens_on_Hf": 0.0}, "Sc": {"effective_coordination_number": 5.23, "oxygen_bond_angstrom": 2.088, "share_of_its_oxygens_on_Si": 0.65, "share_of_its_oxygens_on_Hf": 0.42}}, "Si_O_Si_bridges": 37, "oxygens_on_one_Si": 22, "O_O_bonds": 0}, "structure_from_the_learned_potentials": {"cell_angstrom": [10.5, 10.5, 29.0], "elements": "O Si Si Si O O O Si O O O O O O O Si O O Si Si O O Si O O Si O O Si O Si O Si O Si O O O Si O O O O O Si Si O O O Si O O O O Si O O Si O O O O O Si O Si O Si Si Si O O O O O Hf O Hf O O Hf Hf Hf Hf Hf O O O Hf O O O O Hf O Hf O O O O O O O O O O O O O Hf O Hf Hf O Hf Hf O O O O Hf Hf O O O Hf O O Hf O Hf Hf Hf O O O Hf O O O O Hf O O O O O Mg O Mg O O Sc O Sc Sc O O O Sc Sc Sc O", "tags": "1110101001101010110001001000111010000111111011110110101010000101001110101111211111112121212222212212122212221221222111112111222111222211221221211111111111111111111", "positions_angstrom": [[9.397, 6.525, 13.579], [6.039, 9.877, 10.37], [2.102, 6.83, 14.632], [6.634, 8.382, 7.719], [4.553, 4.93, 19.367], [3.826, 2.789, 9.034], [7.083, 10.348, 11.536], [9.465, 2.589, 8.487], [0.504, 2.255, 8.023], [7.542, 9.56, 13.975], [1.652, 8.6, 10.116], [0.215, 10.23, 7.98], [4.87, 8.824, 10.948], [9.564, 5.928, 6.299], [5.363, 0.742, 9.817], [0.152, 10.073, 6.345], [3.508, 0.449, 15.397], [5.335, 3.291, 11.008], [8.408, 1.641, 6.05], [4.251, 2.934, 7.494], [5.741, 6.997, 7.721], [10.484, 8.877, 13.735], [5.97, 5.375, 7.642], [7.142, 5.053, 6.578], [7.071, 7.661, 11.867], [5.689, 0.572, 6.312], [8.088, 7.968, 7.176], [10.138, 7.206, 8.61], [10.147, 0.736, 10.866], [10.172, 7.134, 11.227], [6.151, 4.697, 10.686], [8.391, 1.663, 7.685], [5.53, 7.439, 11.718], [6.766, 9.087, 9.161], [2.854, 0.858, 6.358], [1.548, 0.157, 5.686], [4.211, 0.313, 5.642], [1.197, 0.792, 10.208], [0.149, 8.144, 10.0], [5.982, 2.538, 17.612], [5.206, 6.011, 10.997], [6.763, 1.753, 13.368], [0.266, 4.593, 12.162], [4.683, 4.481, 7.195], [10.139, 0.078, 16.602], [1.296, 9.694, 14.189], [5.839, 5.104, 13.933], [9.367, 1.9, 9.986], [3.076, 2.492, 6.433], [5.81, 3.486, 16.254], [1.492, 6.574, 13.18], [6.43, 4.784, 9.078], [9.437, 1.544, 16.689], [9.149, 4.119, 8.09], [4.966, 6.323, 14.383], [2.651, 0.53, 7.968], [4.667, 7.42, 13.156], [9.586, 7.378, 7.076], [9.504, 0.503, 5.651], [8.792, 3.213, 5.651], [6.974, 1.133, 5.461], [3.574, 1.398, 11.46], [6.045, 9.573, 6.806], [4.517, 2.061, 10.338], [5.433, 1.809, 7.348], [8.686, 4.574, 6.596], [9.75, 9.603, 10.672], [6.699, 0.173, 13.117], [0.048, 6.158, 12.497], [1.196, 0.878, 8.602], [5.112, 10.314, 13.333], [10.424, 8.464, 6.179], [9.463, 4.592, 17.758], [2.88, 10.183, 17.939], [1.06, 6.598, 15.876], [8.352, 6.462, 17.997], [10.073, 1.186, 21.724], [2.968, 3.635, 19.212], [4.951, 7.724, 19.875], [4.673, 2.477, 19.936], [4.33, 0.817, 17.24], [10.178, 3.655, 19.491], [9.964, 8.995, 19.374], [6.654, 9.141, 19.458], [6.573, 4.965, 23.112], [1.082, 5.129, 19.55], [4.824, 8.917, 23.477], [7.301, 3.67, 15.68], [4.824, 7.549, 22.006], [5.162, 4.921, 16.662], [3.068, 3.714, 21.526], [6.572, 6.432, 21.718], [10.076, 3.714, 21.529], [10.072, 4.963, 23.115], [3.071, 1.185, 21.721], [9.302, 3.356, 16.034], [4.82, 3.667, 23.477], [1.325, 8.913, 23.478], [9.094, 9.365, 16.227], [10.072, 6.433, 21.722], [1.433, 8.013, 19.762], [1.325, 3.666, 23.489], [1.322, 0.856, 23.539], [8.322, 0.86, 23.538], [5.091, 10.258, 19.055], [8.319, 6.111, 23.536], [6.58, 3.712, 21.529], [4.824, 0.858, 23.531], [2.474, 4.838, 17.506], [4.823, 2.298, 22.005], [6.58, 8.962, 21.523], [0.49, 3.008, 13.302], [1.322, 7.548, 22.003], [1.322, 6.11, 23.536], [8.323, 7.55, 22.004], [1.478, 6.478, 18.082], [4.698, 2.746, 15.328], [0.233, 10.22, 18.056], [10.156, 7.425, 17.962], [6.675, 7.815, 17.881], [10.073, 10.21, 23.109], [3.328, 8.96, 19.336], [1.24, 2.494, 19.808], [8.296, 2.845, 19.83], [3.074, 6.434, 21.722], [6.575, 10.213, 23.108], [10.075, 8.962, 21.522], [8.314, 10.144, 19.351], [6.342, 3.499, 19.409], [8.388, 7.581, 19.843], [1.322, 2.301, 22.013], [8.325, 2.302, 22.01], [3.072, 10.21, 23.108], [8.328, 3.668, 23.487], [9.137, 3.298, 14.031], [2.441, 2.903, 13.814], [3.072, 4.962, 23.113], [6.576, 1.184, 21.718], [5.695, 10.002, 16.302], [4.824, 6.11, 23.539], [8.326, 8.916, 23.479], [5.082, 6.341, 18.064], [3.072, 8.962, 21.521], [6.915, 5.29, 18.709], [2.23, 10.374, 13.079], [7.444, 4.527, 11.604], [8.193, 6.832, 16.064], [2.687, 9.985, 11.146], [2.39, 8.459, 14.781], [8.709, 8.467, 12.431], [0.796, 0.132, 15.433], [10.321, 1.318, 12.348], [2.762, 3.637, 15.839], [3.294, 7.401, 17.945], [9.834, 7.568, 15.249], [7.23, 3.704, 13.384], [3.396, 5.867, 14.844], [0.707, 3.579, 15.438], [5.389, 7.44, 15.523], [3.788, 1.467, 13.605], [4.388, 9.259, 14.838], [7.133, 8.734, 15.886], [3.146, 2.475, 17.557]]}, "structure_after_r2SCAN": {"cell_angstrom": [10.5, 10.5, 29.0], "elements": "O Si Si Si O O O Si O O O O O O O Si O O Si Si O O Si O O Si O O Si O Si O Si O Si O O O Si O O O O O Si Si O O O Si O O O O Si O O Si O O O O O Si O Si O Si Si Si O O O O O Hf O Hf O O Hf Hf Hf Hf Hf O O O Hf O O O O Hf O Hf O O O O O O O O O O O O O Hf O Hf Hf O Hf Hf O O O O Hf Hf O O O Hf O O Hf O Hf Hf Hf O O O Hf O O O O Hf O O O O O Mg O Mg O O Sc O Sc Sc O O O Sc Sc Sc O", "tags": "1110101001101010110001001000111010000111111011110110101010000101001110101111211111112121212222212212122212221221222111112111222111222211221221211111111111111111111", "positions_angstrom": [[9.062, 6.368, 13.454], [5.936, 9.828, 10.321], [1.706, 6.69, 14.472], [6.634, 8.382, 7.719], [4.099, 4.647, 19.152], [3.826, 2.789, 9.034], [6.947, 10.215, 11.542], [9.465, 2.589, 8.487], [0.504, 2.255, 8.023], [7.22, 9.414, 13.942], [1.538, 8.488, 10.202], [0.215, 10.23, 7.98], [4.692, 8.797, 10.789], [9.564, 5.928, 6.299], [5.34, 0.738, 9.804], [0.152, 10.073, 6.345], [3.144, 0.275, 15.262], [5.285, 3.258, 11.038], [8.408, 1.641, 6.05], [4.251, 2.934, 7.494], [5.741, 6.997, 7.721], [10.134, 8.767, 13.597], [5.97, 5.375, 7.642], [7.142, 5.053, 6.578], [6.777, 7.586, 11.826], [5.689, 0.572, 6.312], [8.088, 7.968, 7.176], [10.138, 7.206, 8.61], [10.054, 0.66, 10.797], [9.861, 7.113, 11.146], [6.03, 4.707, 10.645], [8.391, 1.663, 7.685], [5.25, 7.382, 11.582], [6.766, 9.087, 9.161], [2.854, 0.858, 6.358], [1.548, 0.157, 5.686], [4.211, 0.313, 5.642], [1.13, 0.735, 10.204], [0.028, 8.11, 9.996], [5.535, 2.284, 17.351], [4.978, 5.958, 10.84], [6.508, 1.614, 13.331], [-0.068, 4.491, 11.966], [4.683, 4.481, 7.195], [9.762, -0.077, 16.481], [0.96, 9.562, 14.06], [5.425, 4.978, 13.727], [9.333, 1.895, 9.975], [3.076, 2.492, 6.433], [5.409, 3.272, 16.019], [1.138, 6.451, 13.009], [6.43, 4.784, 9.078], [9.099, 1.415, 16.546], [9.149, 4.119, 8.09], [4.559, 6.2, 14.166], [2.651, 0.53, 7.968], [4.289, 7.332, 12.957], [9.586, 7.378, 7.076], [9.504, 0.503, 5.651], [8.792, 3.213, 5.651], [6.974, 1.133, 5.461], [3.47, 1.332, 11.381], [6.045, 9.573, 6.806], [4.47, 2.03, 10.332], [5.433, 1.809, 7.348], [8.686, 4.574, 6.596], [9.626, 9.562, 10.546], [6.423, 0.047, 13.084], [-0.314, 6.041, 12.342], [1.196, 0.878, 8.602], [4.828, 10.189, 13.216], [10.424, 8.464, 6.179], [9.049, 4.404, 17.534], [2.389, 9.981, 17.764], [0.649, 6.419, 15.689], [7.87, 6.203, 17.748], [9.56, 0.88, 21.464], [2.486, 3.383, 18.973], [4.447, 7.426, 19.633], [4.174, 2.179, 19.659], [3.888, 0.587, 17.119], [9.696, 3.352, 19.233], [9.46, 8.742, 19.124], [6.14, 8.843, 19.216], [6.06, 4.659, 22.853], [0.587, 4.841, 19.339], [4.311, 8.611, 23.217], [6.913, 3.552, 15.523], [4.311, 7.243, 21.747], [4.623, 4.638, 16.435], [2.556, 3.409, 21.267], [6.06, 6.127, 21.458], [9.563, 3.408, 21.27], [9.559, 4.658, 22.856], [2.558, 0.88, 21.462], [8.93, 3.198, 15.807], [4.307, 3.362, 23.218], [0.812, 8.608, 23.219], [8.705, 9.218, 16.136], [9.559, 6.128, 21.463], [0.92, 7.719, 19.531], [0.812, 3.361, 23.23], [0.809, 0.551, 23.28], [7.81, 0.554, 23.278], [4.579, 9.976, 18.908], [7.806, 5.806, 23.276], [6.067, 3.407, 21.27], [4.311, 0.552, 23.272], [2.042, 4.636, 17.32], [4.31, 1.993, 21.746], [6.067, 8.656, 21.264], [0.153, 2.941, 13.148], [0.809, 7.243, 21.744], [0.809, 5.804, 23.277], [7.81, 7.245, 21.745], [0.974, 6.225, 17.878], [4.352, 2.574, 15.018], [-0.201, 10.069, 17.965], [9.668, 7.208, 17.705], [6.173, 7.52, 17.66], [9.56, 9.905, 22.85], [2.819, 8.696, 19.097], [0.76, 2.207, 19.554], [7.799, 2.58, 19.584], [2.562, 6.128, 21.462], [6.062, 9.908, 22.849], [9.562, 8.657, 21.263], [7.794, 9.848, 19.109], [5.846, 3.239, 19.156], [7.886, 7.282, 19.6], [0.809, 1.996, 21.753], [7.812, 1.997, 21.751], [2.559, 9.904, 22.849], [7.815, 3.362, 23.228], [8.772, 3.188, 13.828], [2.095, 2.774, 13.642], [2.559, 4.657, 22.854], [6.063, 0.879, 21.459], [5.275, 9.79, 16.208], [4.312, 5.805, 23.28], [7.813, 8.611, 23.22], [4.578, 6.08, 17.828], [2.559, 8.656, 21.262], [6.427, 4.99, 18.382], [1.966, 10.214, 12.985], [7.3, 4.606, 11.594], [7.761, 6.68, 15.848], [2.604, 9.87, 11.099], [2.014, 8.304, 14.662], [8.433, 8.424, 12.287], [0.44, -0.048, 15.336], [10.124, 1.165, 12.314], [2.44, 3.519, 15.62], [2.792, 7.163, 17.71], [9.435, 7.436, 15.093], [6.853, 3.597, 13.222], [3.003, 5.731, 14.642], [0.341, 3.456, 15.248], [4.965, 7.268, 15.343], [3.468, 1.354, 13.488], [4.008, 9.108, 14.662], [6.737, 8.568, 15.75], [2.73, 2.285, 17.29]]}, "run_times": ["melt and quench of 2 cells with the learned potential PET-MAD, 64 runs (163 atoms): 2,967 to 6,470 s each on 4 vCPUs (AMD EPYC, Intel Xeon).", "r²SCAN relaxation, 128 runs (163 atoms): 99 to 826 s each on 16 vCPUs (AMD EPYC, Intel Xeon).", "HSE06 single point, 4 runs (163 atoms): 669 to 952 s each on 16 vCPUs (Intel Xeon)."]}